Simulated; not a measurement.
{"formula": "Ru2TaSi", "space_group": "I4/mmm", "property": "magnetic ground state among collinear orders", "method": {"name": "r²SCAN", "program": "dft", "known_error": "On metals with no moment on V to Ni or in an f shell in our tests, it told rightly whether a magnet has a net moment or is an antiferromagnet in 4 of 7, gave moments to 7 of 18 that have no magnetic order, and made weak magnets' moments several times too large. Its competing phases and elements may have used any of our builds. Put on one zero, their energies agreed within 0.13 meV per atom in nine of ten, but about one magnetic run in fifty ended in another state."}, "notes": ["The values leave out spin–orbit coupling."], "values": {"magnetic_order": "none", "kind_of_order_is_decided_in_this_method": true, "net_moment_μB_per_formula_unit": 0.0}, "structure": {"cell": {"a": 4.126, "c": 6.664}, "sites": [["Ru", "4d", 0, 0.5, 0.25], ["Ta", "2a", 0, 0, 0], ["Si", "2b", 0, 0, 0.5]], "relaxed_in": "r²SCAN", "starting_structure": "a calculated one from the Materials Project"}, "ground_state": {"method": "r²SCAN", "program": "dft", "energy_above_hull_meV_per_atom": 42}, "notes_on_the_results": {"notes": ["The crystal's relaxation began in space group Fm-3m with 4 atoms in the primitive cell, and didn't keep that symmetry.", "No lower state came from starting with parallel or opposed spins."]}}